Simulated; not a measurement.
{"fragment": "HCO", "formula": "CHO", "covered_by": "CH2CHCH2*, 3 in the cell, or 2.9 a nm²", "face": "Ru(0001)", "about": "Part of a network of reactions for the thermal atomic layer deposition of Ru on itself. The slab was cut from the crystal at rev-vdW-DF2's lattice (a = 2.711, c = 4.276 Å), and is 6.4 Å thick, with its lowest 50% of atoms held. In rev-vdW-DF2's tests of this slab with Cl, CO and an adatom, a finer k-mesh than the energies' moved an energy of adsorption by up to 0.01 eV (0.5%), a wider cell (where the site was the same) by 0.01 eV (0.6%), and more held layers by 0.07 eV (3.3%), where the percentages are of those energies' mean size.", "method": "Plane-wave PAW DFT in our DFT code. rev-vdW-DF2 made the structures and vibrations, from starts that learned potentials proposed, and r²SCAN+rVV10, optB88-vdW and RPBE are single points on those structures. optB88-vdW is close kin to rev-vdW-DF2, so their agreement shows little. RPBE has no dispersion, so it binds large fragments too weakly, to the slab and to each other. A star marks what is adsorbed. Energies are electronic, with no zero-point energy unless they say so. PET-MAD ran with D3 dispersion. The slab is Ru64, with its lowest 32 atoms held, in a cell of 1.02 nm² by 22.5 Å, with a dipole correction. Its k-mesh is 2×2 shifted for structures and 3×3 shifted for energies, which are extrapolated from a Gaussian smearing of 0.2 eV. Each energy had a search for lower electronic states. rev-vdW-DF2's also tested for a magnet, and the other methods have spin only where it found one. In a bond or a structure the slab's atoms are marked (s) and the layer's (l), and z is from the slab's highest atom under the layer alone. Atoms count as bonded within 1.22 times the sum of their covalent radii plus 0.1 Å, and hollows of different stacking aren't told apart. Wavenumbers are with the slab held still, so by the reduced mass the stretch of a bond to one of its atoms is too low, by up to about half where that atom is much the lighter. The layer is held still too, so the stretch of a heavy atom's bond to one of its light atoms can be several times too low. The layer's copies are spectators, and whatever the equation names is added to them. Every structure has that same count, which stay whole on the slab but are arranged anew, and its energy is taken against the layer alone, as its own search arranged it, which needn't be the lowest way. What is added can squeeze the spectators into the rest of a small cell, which can cost more than on a wide face at this coverage. Only a metal atom that is added, bare or in a complex, may bond to spectators, and not if one of its ligands is their like. Any other bond to one counts as another species, and so as another step. Whether such a layer would form, or last at a process's temperature, isn't tested here.", "the_layer_alone_in_rev-vdW-DF2": {"copies_by_their_bonds": {"C to 1 Ru (×3)": 2, "C to 1 Ru; C to 2 Ru (×2)": 1}}, "known_errors": ["Against 9 binding energies of H, O and small molecules on Ru, Rh and Ir, derived from measurements, the mean absolute error was 0.33 eV (29% of the mean size) in rev-vdW-DF2, 0.49 (43%) in r²SCAN+rVV10, 0.33 (29%) in optB88-vdW and 0.29 (25%) in RPBE. In rev-vdW-DF2, all of them were too strong. RPBE's error is mostly that of NH₃ and two alkanes, which it binds too weakly or not at all. In rev-vdW-DF2, 7 differences between them of over 0.2 eV (0.61 on average) were 25% off, and 100% had the right sign. So rev-vdW-DF2 missed our pass mark (0.2 eV and 25%, with differences under 50% off and 85% right in sign). Trends between faces are barely tested. No measured case had a halogen, a precursor or a large ligand, or was on Mo or a compound.", "That check is of clean faces. Among spectators only two values were checked, water's binding among O on Ru and CO's barrier to burning among O on Rh (with 0.44 of a layer, against the measured 0.5), and the mean absolute error was 0.18 eV (20% of the mean size) in rev-vdW-DF2, 0.33 (37%) in r²SCAN+rVV10, 0.18 (21%) in optB88-vdW and 0.27 (30%) in RPBE. These are too few for a pass.", "A lower arrangement may exist. A fragment that is no step's reactant has seldom had such a start.", "Of 161 random states and tops on covered faces, a search twice as long from another seed found one lower by over 0.1 eV for 29 (18%), by 1.12 eV at most, and only a higher one for 25. It found one for 1 of the 2 that had none.", "In 14 random cases with no spin in the narrower cells, VASP's r²SCAN+rVV10 gave the saddles' heights over their two ends within 0.008 eV of this program's on average (1.0% of their mean size), and 0.04 eV at worst."], "search": "The learned potential PET-MAD relaxed 72 starts, and then 32 changes to the lowest. Some were set aside, as it bonded to a spectator (8 starts); it broke up (7 starts); a spectator broke up (2 starts). Another learned potential relaxed the lowest again. DFT relaxed 5 of the proposed structures.", "reaction": "CH4(g) + H2O(g) → HCO* + 2.5 H2(g)", "its_energy_eV": {"covered": {"rev-vdW-DF2": 1.05, "r²SCAN+rVV10": 1.17, "optB88-vdW": 1.04, "RPBE": 2.05, "range": "1.01 eV, 76% of their mean size (0.13 eV without RPBE)", "signs": "agree"}}, "in_rev-vdW-DF2": {"bonded": "C to 2 Ru; O to 1 Ru", "bonds_to_the_slab_Å": {"C1–Ru(s)": [2.12, 2.12], "O3–Ru(s)": [2.07]}, "own_bonds_Å": {"C1–H2": 1.11, "C1–O3": 1.32}, "bader_charge_e": -0.67, "bader_charges_e": {"C1": 0.33, "H2": 0.02, "O3": -1.02}, "work_function_eV": {"the_layer_alone": 3.92, "with_it": 4.06}, "wavenumbers_cm-1": "188 211 230 370 482 599 1113 1179 2820", "to_the_nearest_spectators_Å": ["O3–H(l) 2.27", "O3–H(l) 2.40", "H2–H(l) 2.59"], "structure_Å": "C1 0.00 0.00 1.58; H2 -0.03 -0.68 2.46; O3 -0.05 1.28 1.90; Ru(s) -1.34 -0.38 -0.02; Ru(s) 1.36 -0.42 0.00; Ru(s) 0.03 1.98 -0.05; H(l) 2.11 1.43 2.57; H(l) -0.38 3.60 2.48; H(l) -0.22 -3.26 2.41"}, "notes": ["So that value says nothing of the layer's effect, and isn't given."], "doubts": ["Some of these results are doubtful; see the notes after them."], "notes_on_the_results": {"doubts": ["In rev-vdW-DF2 2 of 5 starts of HCO* didn't stay as they were. The lowest of those became CO* + H*, 1.00 eV below the given state, which may be short-lived."]}, "run_times": ["a search for a fragment's layers with the learned potential PET-MAD (136 atoms): 3,846 s on 16 vCPUs (AMD EPYC).", "anneals by molecular dynamics, and relaxations with a learned potential, and not DFT (88 atoms): 125 s on one shared H100.", "relaxations with a learned potential, and not DFT, 2 runs (88 to 91 atoms): 2 s each on one shared H100.", "rev-vdW-DF2 relaxation of a slab in our DFT code, 9 runs (88 to 91 atoms): 64 to 380 s each on 16 vCPUs (AMD EPYC, Intel Xeon).", "rev-vdW-DF2 single point on a slab in our DFT code, with a search for lower electronic states, 4 runs (88 to 91 atoms): 33 to 532 s each on 16 vCPUs (AMD EPYC, Intel Xeon).", "a search for a fragment's poses with the learned potential PET-MAD (67 atoms): 106 s on 16 vCPUs (AMD EPYC).", "a search for a fragment's poses among spectators with the learned potential PET-MAD (91 atoms): 359 s on 16 vCPUs (AMD EPYC).", "r²SCAN+rVV10 single point on a slab in our DFT code, with a search for lower electronic states, 2 runs (88 to 91 atoms): 179 to 378 s each on 16 vCPUs (Intel Xeon).", "optB88-vdW single point on a slab in our DFT code, with a search for lower electronic states, 2 runs (88 to 91 atoms): 50 to 106 s each on 16 vCPUs (AMD EPYC, Intel Xeon).", "RPBE single point on a slab in our DFT code, with a search for lower electronic states, 2 runs (88 to 91 atoms): 57 to 78 s each on 16 vCPUs (AMD EPYC, Intel Xeon).", "rev-vdW-DF2 force constants of an adsorbate by finite differences in our DFT code (91 atoms): 297 s on 16 vCPUs (AMD EPYC)."]}